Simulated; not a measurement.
{"material": "ZrIr₃ on GaN(000-1)", "family": "contacts to nitride semiconductors", "design": {"semiconductor": "GaN", "face": "(000-1)", "contact": "ZrIr3"}, "name": "ZrIr₃ on GaN(000-1)", "semiconductor": "GaN", "semiconductor_face": "(000-1)", "contact": "ZrIr3", "contact_structure": "relaxed from COD 1523584", "contact_space_group": "Pm-3m", "spin": "none, so any magnetic order is left out", "terminating_element": null, "segregated_element": null, "method": "Periodic cells of alternating semiconductor and contact, each with two interfaces and its own orientation of the contact, which takes the strain. The learned potential PET-MAD chose each cell's endings and arrangement. Our DFT code then relaxed all but the semiconductor's middle in r²SCAN (PAW, 480 eV). A barrier joins r²SCAN's Fermi level to the bulk's HSE06 band edges through the electrostatic potential in that middle, with spin–orbit coupling in the valence edge. It is the named face's, and the interface energy is the mean of that face's and the opposite one's. The interface energy is against the bulk semiconductor and the strained contact, whose strain energy is the learned potential's, at the chemical potentials given, and against the pure element for any added atoms. A relaxation has settled once its forces are under 0.12 eV/Å and the next step promises under 0.03 eV, or once they are under 0.35 eV/Å and two steps have gained under 0.03 eV.", "check_against_measurements": {"summary": "This method failed its comparison with measurements on such contacts. Against published electron barriers of 13 contacts on GaN and AlN, it was 1.16 eV off (root mean square), though studies of n-type and p-type layers differ by more than that among themselves. Within one study, the difference between two contacts was 1.00 eV off, which is worse than the 0.42 eV of predicting none. AlGaN₂, BN, most compounds and interface energies are unchecked. That comparison came before the search was made to favour stoichiometric faces, and a rerun of most of its cases was still worse than predicting none. The calculated gaps of GaN and AlN are 3.15 and 5.61 eV, against a measured 3.43 (Liu et al., MRS Proceedings) and 6.02 (Physical Review B 82, 075208, 2010). So these values are this method's, and aren't known to be a real contact's.", "properties": {}}, "notes": ["on this polar face the barrier is rough, as the potential's slope in the semiconductor's middle is followed in a straight line to the face", "every interface is clean and at 0 K; the search lets the outer 3 to 4 Å of each crystal mix, which for a reactive metal can take up most or all of the contact, as that may be only 11 Å thick", "the search is short and can miss the lowest arrangement, and the barriers have no image lowering or band bending", "the k-mesh is shifted to leave out the zone's centre, so states at a band's very edge aren't sampled; a negative barrier means that the Fermi level lies in the band, and its size is rough", "VASP supplied the band edges' small steps from the k-mesh to the true extrema, and the spin–orbit shift", "the search could add or remove outer atoms, so the element that meets the contact needn't be the one that usually ends this face"], "caution": "Some of these results are doubtful; see the notes after them.", "electron_barrier_eV": 2.26, "hole_barrier_eV": 0.89, "hse06_band_gap_eV": 3.15, "interface_energy_J_per_m2": 1.4, "values_are": "means over the cells", "cells_without_a_result": 0, "barrier_standard_error_eV": 0.27, "barrier_standard_error_is": "from the 0.27 eV by which such a contact's cells usually scatter", "chemical_potentials_against_the_elements_eV": {"Ga": -0.65, "N": -0.65, "Zr": -1.61, "Ir": -0.54}, "cells": [{"contact_face": "(111)", "contact_strains_percent": [-1.3, -1.3], "area_angstrom2": 26.4, "formula": "Ga25Ir16N25Zr7", "electron_barrier_eV": 2.26, "hole_barrier_eV": 0.89, "interface_energy_J_per_m2": 1.4, "rough_electron_barrier_at_the_opposite_face_eV": 0.58, "k_mesh": [6, 6, 1], "largest_force_eV_per_angstrom": 0.073, "relaxation_settled": true, "thickest_mixed_layer_angstrom": 2.0, "contact_atoms": 23, "contact_atoms_over_3.6_angstrom_from_the_semiconductors": 12, "structure_from_the_learned_potential": {"lattice_angstrom": [[4.783, 2.761, 0.0], [-4.783, 2.761, 0.0], [-1.925, -0.759, 36.212]], "species": ["Ir", "Ir", "Ir", "Zr", "Ir", "Zr", "N", "Ga", "Ga", "N", "Zr", "N", "N", "Ga", "N", "Ga", "Ga", "N", "N", "Ga", "Ga", "Ga", "N", "N", "N", "Ga", "Ga", "Ga", "N", "N", "N", "Ga", "Ga", "Ga", "N", "N", "N", "Ga", "Ga", "Ga", "N", "N", "N", "Ga", "Ga", "Ga", "N", "N", "N", "Ga", "Ga", "Ga", "N", "N", "N", "Ga", "Ga", "Zr", "Ir", "Ir", "Ir", "Ir", "Ir", "Ir", "Zr", "Ir", "Zr", "Ir", "Ir", "Ir", "Zr", "Ir", "Ir"], "cartesian_positions_angstrom": [[2.798, 2.136, -15.299], [0.305, 0.744, -15.269], [-2.056, 2.144, -15.303], [0.411, 3.441, -14.562], [-1.303, 0.836, -13.068], [1.825, 0.834, -13.138], [1.47, 2.946, -12.745], [4.642, 2.802, -10.928], [-1.463, 2.609, -10.868], [-3.151, 3.57, -10.295], [1.663, 2.891, -10.71], [-0.107, 3.77, -10.074], [-1.457, 0.992, -9.83], [-0.038, 3.699, -8.106], [1.572, 2.73, -7.542], [-1.56, 0.932, -7.96], [1.596, 0.876, -8.164], [-1.61, 2.79, -7.442], [4.822, 2.748, -7.442], [-1.599, 2.776, -5.485], [0.018, -0.006, -5.486], [1.583, 2.748, -5.527], [-3.189, 3.687, -4.868], [3.183, 3.676, -4.902], [0.005, 3.676, -4.879], [-3.188, 3.682, -2.917], [3.188, 3.682, -2.917], [0.0, 3.682, -2.917], [-1.594, 2.761, -2.277], [0.0, 0.0, -2.277], [1.594, 2.761, -2.277], [-1.594, 2.761, -0.32], [0.0, 0.0, -0.32], [1.594, 2.761, -0.32], [-3.188, 3.682, 0.32], [3.188, 3.682, 0.32], [0.0, 3.682, 0.32], [-3.188, 3.682, 2.277], [3.188, 3.682, 2.277], [0.0, 3.682, 2.277], [-1.594, 2.761, 2.917], [0.0, 0.0, 2.917], [1.594, 2.761, 2.917], [-1.594, 2.764, 4.873], [0.002, 0.003, 4.873], [1.595, 2.764, 4.868], [-3.188, 3.684, 5.505], [3.19, 3.684, 5.504], [-0.001, 3.684, 5.504], [3.129, 3.655, 7.462], [0.056, 3.649, 7.462], [1.598, 0.989, 7.463], [-0.001, 0.003, 8.047], [-1.594, 2.765, 8.052], [1.594, 2.764, 8.152], [-0.002, 0.006, 9.923], [-1.594, 2.764, 9.937], [1.596, 2.766, 11.687], [-0.789, 1.374, 11.822], [-0.787, 4.158, 11.826], [-3.202, 2.764, 11.825], [0.805, 1.399, 14.096], [3.173, 2.766, 14.096], [0.806, 4.13, 14.101], [-1.598, 2.769, 14.113], [-0.012, 2.767, 16.378], [-0.004, 0.008, 16.47], [-2.387, 1.397, 16.386], [2.393, 1.382, 16.38], [-3.145, 2.771, 18.723], [1.581, 2.779, 18.578], [-0.832, 4.108, 18.736], [-0.821, 1.418, 18.763]]}, "structure_relaxed_in_r2scan": {"lattice_angstrom": [[4.783, 2.761, 0.0], [-4.783, 2.761, 0.0], [-1.971, -0.656, 36.207]], "species": ["Ir", "Ir", "Ir", "Zr", "Ir", "Zr", "N", "Ga", "Ga", "N", "Zr", "N", "N", "Ga", "N", "Ga", "Ga", "N", "N", "Ga", "Ga", "Ga", "N", "N", "N", "Ga", "Ga", "Ga", "N", "N", "N", "Ga", "Ga", "Ga", "N", "N", "N", "Ga", "Ga", "Ga", "N", "N", "N", "Ga", "Ga", "Ga", "N", "N", "N", "Ga", "Ga", "Ga", "N", "N", "N", "Ga", "Ga", "Zr", "Ir", "Ir", "Ir", "Ir", "Ir", "Ir", "Zr", "Ir", "Zr", "Ir", "Ir", "Ir", "Zr", "Ir", "Ir"], "cartesian_positions_angstrom": [[2.848, 2.003, -15.306], [0.361, 0.644, -15.263], [-2.002, 2.059, -15.288], [0.47, 3.352, -14.686], [-1.302, 0.651, -13.134], [1.794, 0.813, -13.099], [1.374, 2.909, -12.771], [4.621, 2.81, -10.916], [-1.476, 2.657, -10.873], [-3.18, 3.62, -10.274], [1.654, 2.914, -10.752], [-0.1, 3.786, -10.066], [-1.468, 1.026, -9.851], [-0.04, 3.719, -8.11], [1.57, 2.754, -7.523], [-1.566, 0.955, -7.984], [1.59, 0.902, -8.179], [-1.614, 2.812, -7.444], [4.816, 2.772, -7.445], [-1.603, 2.788, -5.492], [0.016, 0.007, -5.492], [1.582, 2.759, -5.529], [-3.19, 3.698, -4.866], [3.182, 3.688, -4.899], [0.004, 3.688, -4.878], [-3.188, 3.682, -2.917], [3.188, 3.682, -2.917], [0.0, 3.682, -2.917], [-1.594, 2.761, -2.277], [0.0, 0.0, -2.277], [1.594, 2.761, -2.277], [-1.594, 2.761, -0.32], [0.0, 0.0, -0.32], [1.594, 2.761, -0.32], [-3.188, 3.682, 0.32], [3.188, 3.682, 0.32], [0.0, 3.682, 0.32], [-3.188, 3.682, 2.277], [3.188, 3.682, 2.277], [0.0, 3.682, 2.277], [-1.594, 2.761, 2.917], [0.0, 0.0, 2.917], [1.594, 2.761, 2.917], [-1.597, 2.761, 4.876], [-0.003, -0.0, 4.879], [1.591, 2.761, 4.873], [-3.19, 3.68, 5.503], [3.185, 3.683, 5.502], [-0.005, 3.681, 5.503], [3.121, 3.652, 7.464], [0.05, 3.642, 7.465], [1.594, 0.987, 7.465], [-0.007, -0.001, 8.044], [-1.601, 2.761, 8.073], [1.588, 2.761, 8.146], [-0.006, 0.001, 9.91], [-1.602, 2.759, 9.953], [1.593, 2.759, 11.711], [-0.79, 1.36, 11.835], [-0.788, 4.158, 11.834], [-3.217, 2.759, 11.836], [0.81, 1.392, 14.098], [3.167, 2.76, 14.103], [0.811, 4.124, 14.098], [-1.592, 2.76, 14.101], [0.004, 2.758, 16.383], [0.008, -0.002, 16.436], [-2.379, 1.385, 16.39], [2.406, 1.375, 16.395], [-3.134, 2.76, 18.712], [1.603, 2.769, 18.6], [-0.799, 4.122, 18.729], [-0.8, 1.413, 18.734]]}}], "notes_on_the_results": {"known_limit": "This design's search didn't favour stoichiometric faces.", "notes": ["the chemical potentials given are in the middle of the range that the two crystals allow; the search could add or remove atoms at those, as if from a reservoir, and the interface energy includes what that gained; had the two crystals been their only source, with pure elements left over, the same cells would give about 2.2 J/m², or less if those elements reacted in turn", "in its cell the two crystals have mixed, so the interface isn't abrupt: the barrier there is that of the mixed layer found, and not of the contact's own crystal and face, and the interface energy includes the heat of that reaction, as far as this thin cell and short search let it go"]}, "run_times": ["structure search with the learned potential PET-MAD, 2 runs (73 to 123 atoms): 452 to 563 s each on 16 vCPUs (AMD EPYC).", "r²SCAN relaxation in our DFT code (73 atoms): 131 s on 16 vCPUs (Intel Xeon).", "r²SCAN single point in our DFT code (73 atoms): 124 s on 16 vCPUs (AMD EPYC)."]}